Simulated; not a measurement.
{"formula": "PbTeO3", "space_group": "P4_1", "property": "Pockels effect", "method": {"name": "r²SCAN perturbation theory for χ⁽²⁾, the Raman tensors, the Born charges and the vibrations at Γ, in a clamped cell at 0 K and at low optical frequency", "program": "The DFT code, with our own scripts for combining those by Veithen, Gonze and Ghosez's formula", "known_error": "In our tests on ten bulk crystals with gaps over 1.5 eV in r²SCAN, a main entry was typically 16% from the measured one and 0.6 to 1.3 times it, but three or four times off against films of AlN and GaN, and other entries were rougher."}, "notes": ["r is in Voigt's notation, with x, y and z along a, b and c. Symmetry gives the entries that aren't listed, and all change sign in the inverted crystal.", "Each largest value is over all polarisations of the light and directions of the field. The field's sense, which isn't given, is the one that makes r positive, and its parts' signs follow that.", "A field E changes the refractive index n by −n³rE/2.", "Where a cation has a lone pair, as Pb, Bi and Sn can, r²SCAN can greatly overstate the polar distortion, as it did in PbTiO₃ and Sn₂P₂S₆.", "The values leave out spin–orbit coupling.", "The remaining notes are on the crystal's structure and ground state.", "The gap in r²SCAN is typically 20 to 30% too narrow, by our tests.", "With spin–orbit coupling a gap in r²SCAN is usually too narrow, so it needn't be nearer the real one than the gap without."], "values": {"largest_r_pm_per_V": 4.39, "largest_n3r_pm_per_V": 46.4, "largest_n3r_over_the_permittivity_along_the_field_pm_per_V": 1.67, "of_the_largest_r": {"light_polarised": "along c", "field": "along c", "electrons_part_pm_per_V": -0.08, "ions_part_pm_per_V": 4.47, "clamped_permittivity_along_the_field": 27.8, "vibrations_that_give_most": [{"frequency_cm-1": 106, "part_pm_per_V": 2.65, "kinetic_energy": "66% on O, 19% on Te and 15% on Pb"}, {"frequency_cm-1": 47, "part_pm_per_V": 2.1, "kinetic_energy": "63% on Pb, 27% on Te and 10% on O"}, {"frequency_cm-1": 72, "part_pm_per_V": 1.93, "kinetic_energy": "47% on Te, 34% on Pb and 19% on O"}]}, "r_pm_per_V": {"r33": -4.39, "r13": -1.29, "r51": 0.08, "r41": 0.06}, "electrons_parts_pm_per_V": {"r33": 0.08, "r13": 0.15, "r51": 0.16, "r41": 0.0}, "ions_parts_pm_per_V": {"r33": -4.47, "r13": -1.44, "r51": -0.08, "r41": 0.06}, "refractive_indices_for_light_polarised": {"across c": 2.236, "along c": 2.194}}, "measured": ["Measured on PbTeO3 (plumbotellurite, α, orthorhombic): refractive index 2.23 (at 589 nm)."], "structure": {"cell": {"a": 5.363, "c": 11.998}, "sites": [["Pb", "4a", 0.2442, 0.2441, 0], ["Te", "4a", 0.2497, 0.2562, 0.4913], ["O", "4a", 0.018, 0.6143, 0.3387], ["O", "4a", 0.0634, 0.8801, 0.9521], ["O", "4a", 0.1215, 0.4773, 0.5976]], "relaxed_in": "r²SCAN", "starting_structure": "a calculated one from the Materials Project"}, "ground_state": {"method": "r²SCAN", "program": "dft", "energy_above_hull_meV_per_atom": 0, "magnetic_order": "none"}, "notes_on_the_results": {"notes": ["The electrons' response keeps r²SCAN's own gap, which is about 3.3 eV on its k-mesh, though a mesh can miss the band edges. The cell is clamped, as above its acoustic resonances, so the part that a piezoelectric strain adds is left out.", "An assumed error of 0.06 eV/Å² in the force constants could change the largest r by about 0.50 pm/V.", "The product n³r is largest for about the same light and field as r.", "The ratio of n³r to the clamped permittivity along the field is largest for about the same light and field as r."]}, "run_times": {"this_property": ["r²SCAN DFPT Raman tensors and χ⁽²⁾ with their ground state (20 atoms, 18 k-points, 108-point k-mesh for the density and further k-points of its own for the field's response): 2.5 min on 16 vCPUs (AMD EPYC).", "r²SCAN DFPT Γ-point phonons, permittivity and Born charges with their ground state (20 atoms, 36 k-points, further k-points of its own for the field's response): 4.5 min on 4 vCPUs (Intel Xeon Platinum 8375C).", "Together these used 59 vCPU-minutes."]}}